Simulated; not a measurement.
{"formula": "YSc3Zn2", "space_group": "Pmc2_1", "property": "plasma frequency and Fermi velocity", "method": {"name": "r²SCAN", "program": "The DFT code and BoltzTraP2 26.3.1", "known_error": "In our tests on 28 metals, its plasma frequencies missed the measured ones by 13% in the median and were mostly too high, most of all in the magnets Fe and FeSn, at 1.7 and 2.6 times the measured."}, "notes": ["BoltzTraP2 interpolated the bands from 360 irreducible k-points. The sums over the Fermi surface are at 300 K, without spin–orbit coupling. The plasma frequency is Drude's, unscreened. All electrons are taken to have one mean free path λ, which isn't calculated. Correlations that make electrons heavier are left out."], "structure": {"cell": {"a": 4.709, "b": 8.519, "c": 6.562}, "sites": [["Y", "2a", 0, 0.0556, 0], ["Sc", "2a", 0, 0.3342, 0.3471], ["Sc", "2b", 0.5, 0.1887, 0.6814], ["Sc", "2b", 0.5, 0.4434, 0.0358], ["Zn", "2a", 0, 0.3538, 0.7726], ["Zn", "2b", 0.5, 0.1511, 0.2589]], "relaxed_in": "r²SCAN", "starting_structure": "a calculated one from the Alexandria database"}, "values": {"plasma_frequency_eV": 1.45, "rms_fermi_velocity_1e5_m_per_s": 1.97, "resistivity_times_mean_free_path_1e-16_ohm_m2": 51.1, "lowest_plasma_frequency_eV": 1.41, "highest_plasma_frequency_eV": 1.52, "resistivity_times_mean_free_path_along_best_axis_1e-16_ohm_m2": 45.5, "resistivity_times_mean_free_path_along_worst_axis_1e-16_ohm_m2": 57.9}, "ground_state": {"method": "r²SCAN", "program": "dft", "energy_above_hull_meV_per_atom": 24, "magnetic_order": "none"}, "notes_on_the_results": {"notes": ["The plasma frequency is 1.52 eV along b, 1.41 along c and 1.41 along a, with a root mean square of 1.45. On their own k-mesh, these sums have 0.45 states per eV and atom at the Fermi level.", "The resistivity times λ is 45.5 × 10⁻¹⁶ Ω m² along a, 51.4 along c and 57.9 along b, with a harmonic mean of 51.1."]}, "run_times": {"this_property": ["r²SCAN single point with band energies, 5 runs (12 atoms, 168 k-points): from 14 s (bands at 60 k-points) to 37 s (bands at 150 k-points) on 16 vCPUs, summing to 2.3 min.", "BoltzTraP2, band interpolation and Boltzmann transport, 3 runs (12 atoms, 8 bands): from 4 s (60 irreducible k-points) to 4 s (360 irreducible k-points) on 4 vCPUs (AMD EPYC), summing to 12 s.", "Together these used 38 vCPU-minutes."]}}